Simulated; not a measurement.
{"formula": "SnTe", "space_group": "Fm-3m", "property": "the band gap in LAK, TASK, mTASK or HLE17, semilocal stand-ins for a hybrid", "method": {"name": "a meta-GGA made for gaps, starting from the crystal as relaxed in r²SCAN+rVV10", "program": "VASP 6.6.1", "settings": {"functional": "TASK"}, "run_in": "TASK", "in_general": "Each meta-GGA is self-consistent on the ground state's structure and magnetic order, without spin–orbit coupling. In our tests against measured gaps, mean errors for s–p semiconductors and wide-gap insulators were: TASK +0.1 and −0.5 eV, mTASK +0.4 and +0.5, LAK −0.2 and −2.4, HLE17 −0.3 and −1.7, and r²SCAN −0.6 and −2.5. All were low for oxides with empty d shells, and TASK averaged −0.7 in oxides and fluorides. VASP gives the levels, and our own scripts find the band edges. Any check in GPAW calls Libxc through a wrapper of our own for LAK and HLE17, and makes some of its PAW files afresh."}, "values": {"band_gap_in_TASK_in_eV": 0.45, "excess_of_the_least_direct_gap_over_the_band_gap_in_TASK_in_eV": 0}, "structure": {"cell": {"a": 6.33}, "sites": [["Sn", "4a", 0, 0, 0], ["Te", "4b", 0.5, 0.5, 0.5]], "relaxed_in": "r²SCAN+rVV10", "starting_structure": "a measured one from the Crystallography Open Database"}, "notes_on_the_results": {"notes": ["Band gap in TASK, by VASP, on the structure that r²SCAN+rVV10 gave: 0.45 eV, direct, at L.", "Band gap in r²SCAN+rVV10 itself, by our DFT code in the ground state: none, or under 0.05 eV, as the valence and conduction bands touch or nearly do. Both edges are at L. The bands cross or nearly do, for instance at L."]}, "run_times": {"this_calculation": ["VASP, TASK ground state and band-edge search (2 atoms, 7×7×7 k-mesh): 33 s on 16 vCPUs (AMD EPYC)."]}}